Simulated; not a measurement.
{"material": "amorphous Hf₇₈Y₂₂ oxynitride with 47% N", "nominal_atomic_percent": {"Hf": 30.83, "N": 28.43, "O": 32.05, "Y": 8.69}, "how_its_cells_were_made": "The learned potential PET-MAD-S 1.6 cooled 6 melts of about 101 atoms (starting temperature 4500 K) at 98 to 300 K/ps, with its pressure corrected to DFT's, to 45% of their starting temperature, and then to 300 K in a few ps. VASP, in r²SCAN+rVV10 without spin, then relaxed each glass's atoms and volume at 0 K. Springs kept the hot anions from pairing. So fast a quench leaves more disorder than a real glass has, and the composition may really crystallise or unmix.", "cell": "Number 5 of 6. One cell's values scatter about the glass's.", "atoms_in_the_cell": {"Hf": 31, "N": 29, "O": 32, "Y": 9}, "structure": {"method": "A learned potential's quench, last relaxed in r²SCAN+rVV10 by our DFT code.", "cubic_cell_side_angstrom": 11.151, "positions_angstrom": {"Hf": [[10.12, 10.33, 10.65], [9.56, 6.34, 3.03], [4.84, 7.57, 2.6], [10.37, 1.82, 8.85], [1.32, 1.12, 4.35], [7.31, 7.61, 9.15], [3.22, 10.31, 2.05], [8.04, 10.93, 8.12], [2.23, 10.09, 9.7], [9.7, 0.85, 2.17], [9.3, 8.19, 6.57], [1.71, 3.52, 6.78], [4.38, 3.6, 4.54], [0.02, 9.03, 3.87], [6.35, 9.63, 4.56], [10.87, 7.76, 9.48], [4.64, 7.14, 10.75], [1.6, 7.07, 7.07], [1.64, 4.82, 9.87], [0.47, 10.51, 7.21], [6.89, 4.83, 1.91], [1.8, 5.56, 4.14], [4.48, 5.52, 7.48], [9.99, 5.02, 7.6], [8.15, 8.36, 0.98], [7.67, 2.18, 10.93], [9.12, 0.18, 5.21], [6.96, 1.92, 3.55], [7.34, 6.19, 5.17], [6.66, 3.13, 6.84], [4.72, 9.02, 7.88]], "N": [[6.59, 9.5, 8.63], [6.37, 8.36, 0.03], [8.16, 4.92, 3.72], [1.76, 9.35, 2.96], [4.69, 9.72, 3.3], [8.14, 2.15, 1.76], [7.53, 11.1, 3.72], [3.11, 6.66, 3.09], [5.66, 2.19, 5.29], [9.83, 0.82, 7.17], [0.23, 3.68, 8.43], [1.43, 8.86, 8.09], [8.8, 0.59, 9.86], [5.45, 3.49, 2.77], [10.6, 11.06, 3.8], [5.37, 6.06, 1.31], [0.74, 9.11, 10.8], [2.47, 5.43, 8.12], [5.42, 6.8, 8.85], [8.38, 6.36, 1.37], [0.2, 6.11, 10.62], [5.18, 3.71, 8.11], [10.7, 6.94, 7.51], [1.95, 10.84, 5.75], [4.02, 10.94, 8.59], [9.07, 8.34, 10.41], [2.62, 3.33, 10.95], [6.31, 7.6, 4.1], [9.21, 7.41, 4.72]], "O": [[9.09, 10.21, 1.27], [0.39, 2.37, 5.63], [10.61, 7.97, 2.27], [4.93, 9.95, 6.03], [7.57, 7.24, 7.01], [3.69, 8.52, 1.05], [5.69, 5.0, 5.73], [6.97, 1.38, 7.7], [0.65, 0.3, 9.13], [2.89, 2.32, 5.23], [3.79, 8.73, 9.75], [7.19, 4.13, 0.07], [5.86, 1.36, 10.67], [0.28, 4.95, 5.9], [2.66, 2.18, 7.87], [9.16, 3.16, 9.83], [0.05, 5.23, 3.12], [10.93, 0.82, 0.55], [3.03, 0.1, 0.15], [3.02, 4.9, 5.68], [8.45, 4.31, 6.55], [3.67, 7.59, 6.69], [8.74, 5.97, 9.01], [10.53, 9.6, 5.8], [2.88, 6.1, 11.11], [2.62, 0.98, 2.78], [8.59, 2.11, 4.72], [1.28, 7.55, 5.08], [0.02, 2.26, 2.83], [2.54, 3.92, 3.21], [9.83, 9.51, 8.34], [7.94, 9.92, 6.17]], "Y": [[3.09, 8.97, 4.92], [5.4, 10.39, 10.48], [1.58, 1.9, 1.14], [10.14, 3.61, 4.46], [9.27, 5.12, 10.86], [4.08, 2.22, 9.52], [1.49, 7.57, 1.17], [3.68, 4.58, 1.51], [3.95, 0.84, 6.52]]}}, "density": {"method": "The volume that VASP's r²SCAN+rVV10 gave after the learned potential's quench.", "known_error": "It was 4% from the measured density (root mean square) in 45 oxide glasses and dense films.", "g_per_cm3": 8.68}, "thermal_conductivity": {"method": "Calculated by the harmonic theory of Allen and Feldman, in r²SCAN+rVV10 without spin, by our plane-wave PAW DFT code. That relaxed the cell's atoms again at its volume, to 0.003 eV/Å, and found its force constants by perturbation theory, at 500 eV and Γ. They were interpolated to 4×4×4 wavevectors, with the long-ranged forces of the Born charges. A mode's diffusivity sums its couplings to the others by the heat flux, and we gave that sum's delta function a Gaussian's standard deviation of 1.1 meV, which is four spacings of the lower half of the modes. The modes have Bose–Einstein statistics, and the structure is frozen at every temperature. Anharmonicity, the long free paths of sound waves, any electrons' heat and a film's interfaces are left out.", "known_error": "It usually reads low, and it failed its check on films. For about 55 bulk oxide glasses at room temperature, it gave a median 0.8 of the measured value, and 0.65 to 1.1 for eight in ten. About a quarter of those were measured as diffusivities, which we multiplied by our own heat capacities. For 19 oxide and nitride films the median was 0.8 too, but that range was 0.5 to 1.6, and it predicted the changes between one laboratory's films no better than assuming none. In–Zn and In–Ga–Zn oxides read 0.45 to 0.75, and no oxide of Hf or Zr could be checked. Other temperatures are nearly unchecked, and the cold values can be much lower still, as Si₃N₄'s was at 100 K.", "at_300_k_w_per_m_k": 0.786, "along_x_y_and_z_at_300_k_w_per_m_k": [0.772, 0.786, 0.799], "by_temperature_w_per_m_k": {"100 K": 0.414, "150 K": 0.553, "200 K": 0.657, "250 K": 0.732, "300 K": 0.786, "400 K": 0.852, "500 K": 0.889, "600 K": 0.911}}, "dielectric_response": {"method": "Perturbation theory in r²SCAN+rVV10 by our DFT code, on a shifted 2×2×2 mesh, with the ions' part from the harmonic modes at Γ. One soft mode can dominate that part in a cell.", "known_error": "These weren't themselves checked against measurements. In 356 oxide cells both constants were a median 2% above those of a method in VASP, whose static constant erred by about 25% against measured oxides. That one was 1.6 to 1.8 times too high for five of nine films with much La or Zr, and only 0.4 to 0.6 of the four highest measured constants, those of Nb₂O₅, SrTa₂O₆, LaLuO₃ and a bismuth borate.", "electronic_dielectric_constant": 5.57, "static_dielectric_constant": 24.3, "mean_born_charges_e": {"Hf": 4.69, "N": -3.23, "O": -2.67, "Y": 3.76}}, "notes_on_the_results": {"remarks": ["1 of the 6 melts showed Bragg peaks at first, and ended amorphous only when cooled again, faster."]}, "run_times": ["r²SCAN+rVV10 relaxation, perturbation theory with a field and Allen–Feldman sums in our DFT code (101 atoms): 1,001 s on 16 vCPUs (AMD EPYC)."]}